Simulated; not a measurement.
{"formula": "Ca3Si2As4", "space_group": "C2/c", "property": "band gap under pressure", "method": {"name": "r²SCAN, from cells of slightly less and more volume with the shape and atoms relaxed, at 0 K", "program": "dft", "known_error": "In our tests of r²SCAN on nine mostly stiff crystals without moments, the gap's dE/d ln V was on average 1.0 eV from the measured one and its dE/dP 7 meV per GPa, though a soft crystal's error per GPa can be many times that."}, "notes": ["The remaining notes are on the crystal's structure and ground state.", "The gap in r²SCAN is typically 20 to 30% too narrow, by our tests."], "structure": {"cell": {"a": 8.896, "b": 16.271, "c": 7.102, "beta": 122.57}, "sites": [["Ca", "4e", 0, 0.0595, 0.25], ["Ca", "4e", 0, 0.5639, 0.25], ["Ca", "4e", 0, 0.8166, 0.25], ["Si", "8f", 0.1549, 0.3223, 0.3453], ["As", "8f", 0.2471, 0.1953, 0.2697], ["As", "8f", 0.2495, 0.4379, 0.2496]], "relaxed_in": "r²SCAN", "starting_structure": "a calculated one from the Open Quantum Materials Database"}, "values": {"gap_slope_with_pressure_meV_per_GPa": -51.7, "gap_slope_with_log_volume_eV": 2.67, "least_direct_gap_slope_with_log_volume_eV": 2.67, "hydrostatic_bulk_modulus_GPa": 51.6}, "ground_state": {"method": "r²SCAN", "program": "dft", "energy_above_hull_meV_per_atom": 9, "band_gap_eV": 1.13, "magnetic_order": "none"}, "notes_on_the_results": {"notes": ["With 2% less and more volume (steps of 0.02 in ln V), and the shape and atoms relaxed, the pressure changes by +1.08 and −0.99 GPa, which is a bulk modulus of 51.6 GPa. Each 1% of volume changes a by 0.32%, b by 0.32% and c by 0.36%, and the angles too.", "The r²SCAN gap changes by −55 meV when squeezed and by +52 meV when stretched, so dE/d ln V is 2.67 eV and dE/dP is −51.7 meV per GPa.", "The gap stays direct, so the least direct gap has nearly the same slope.", "The remaining notes are on the crystal's structure and ground state.", "The crystal lies 9 meV per atom above another structure of this formula, a measured one (COD 1528464) in space group P2_1/c."]}, "run_times": {"this_property": ["r²SCAN relaxation in a fixed cell, 7 runs (18 atoms, 90 k-points): from 7 s (1 step) to 48 s (5 steps) on 16 vCPUs, summing to 3.0 min.", "r²SCAN single point with band energies, 3 runs (18 atoms, 24 k-points, bands at 34 k-points): 6 to 16 s each on 16 vCPUs, summing to 28 s.", "Together these used 56 vCPU-minutes."]}}